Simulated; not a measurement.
{"step": "Ir(CH2CHCH2)(CO)3* + O* → Ir(CO)3* + CH2CH(CH2)O*", "face": "Ir(100)", "about": "Part of a network of reactions for the thermal atomic layer deposition of Ir on itself. The slab was cut from the crystal at rev-vdW-DF2's lattice (a = 3.859 Å), and is 7.7 Å thick, with its lowest 60% of atoms held. In rev-vdW-DF2 its surface energy is 22% above that of the lowest face that was tried, (111). In rev-vdW-DF2's tests of this slab with Cl, CO and an adatom, a finer k-mesh than the energies' moved an energy of adsorption by up to 0.009 eV (0.5%), a wider cell (where the site was the same) by 0.02 eV (0.9%), and more held layers by 0.06 eV (3.3%), where the percentages are of those energies' mean size. This face is as it was cut. A real clean Ir(100) takes on a denser, nearly hexagonal top layer, which many adsorbates undo, and which wasn't calculated.", "method": "Plane-wave PAW DFT in our DFT code. rev-vdW-DF2 made the structures and vibrations, from starts that learned potentials proposed, and r²SCAN+rVV10, optB88-vdW and RPBE are single points on those structures. optB88-vdW is close kin to rev-vdW-DF2, so their agreement shows little, and RPBE has no dispersion, so it binds large fragments too weakly. A star marks what is adsorbed. Each fragment is alone in its cell on a clean face, where a film that grows is crowded and rough. Energies are electronic, with no zero-point energy unless they say so. The slab is Ir125, with its lowest 75 atoms held, in a cell of 1.86 nm² by 27.5 Å, with a dipole correction. Its k-mesh is 2×2 shifted for structures and 3×3 shifted for energies, which are extrapolated from a Gaussian smearing of 0.2 eV. Each energy had a search for lower electronic states. rev-vdW-DF2's also tested for a magnet, and the other methods have spin only where it found one. Wavenumbers are with the slab held still, so by the reduced mass the stretch of a bond to one of its atoms is too low, by up to about half where that atom is much the lighter. Reactants and products are each at their lowest found, and apart, from runs that aren't among those timed here. For a metal complex that any cycle doses, a whole silane, H2, O2, O3 and N2O, that is only among the forms in which it lands from the gas. Atoms count as bonded within 1.22 times the sum of their covalent radii plus 0.1 Å, and hollows of different stacking aren't told apart.", "search": "The learned potential PET-MAD began 64 scans, and refined the lowest. Another learned potential climbed from 32 copies of the lowest tops. DFT tried 2 of the lowest paths, and a lower one may exist. Moves between sites and conformers are taken to be faster than the step. One calculator jumped between all these structures, which is the likely cause of any warning on its trajectory's energy.", "known_errors": ["Against 15 barriers of small molecules on Ru, Rh, Ir and NiAl, derived from measurements (three are those of functionals that match molecular beams, one of them RPBE), the mean absolute error was 0.41 eV (46% of the mean size) in rev-vdW-DF2, 0.50 (55%) in r²SCAN+rVV10, 0.35 (39%) in optB88-vdW and 0.16 (18%) in RPBE. On average rev-vdW-DF2 put the 7 from the gas 0.56 eV (77%) too low, the 5 splittings on the surface 0.29 eV (31%) too low and the 3 recombinations 0.28 eV (22%) too high. In rev-vdW-DF2, 29 differences between them of over 0.2 eV (0.87 on average) were 58% off, and 86% had the right sign. So rev-vdW-DF2 missed our pass mark (0.2 eV and 25%, with differences under 50% off and 85% right in sign). RPBE met it. Trends between faces are barely tested. No measured case had a halogen, a precursor or a large ligand, or was on Mo or a silicide.", "In all 26 whole reactions that were checked against tabulated enthalpies (of metal halides, carbonyls and RuO₄), all four methods put the way from the gaseous precursor to the film too far uphill, by a mean 1.6 to 1.9 eV a molecule (47% to 57% of the mean size). Their spread doesn't show this error, and how it's shared among the steps is unknown.", "A random 162 steps were searched again on PET-MAD alone, about three times as hard and from another seed. In rev-vdW-DF2 its top was over 0.1 eV lower (about 14% of a typical barrier) in 24, and that much higher in 11. Only 10 of the lower ones were converged saddles that lead to the products, and those were at most 0.5 eV lower.", "As a test of the program alone, VASP made r²SCAN+rVV10 single points on the same structures for 1099 steps of smaller fragments without spin. Its barriers differed from our DFT code's by a mean 0.004 eV (0.6% of their mean size), and by at most 0.03."], "outcome": "In DFT a rough band between a minimum of the reactants and one of the products showed no saddle above both, so the top is the highest minimum on it.", "top_above_the_reactants_eV": {"rev-vdW-DF2": 2.49, "r²SCAN+rVV10": 2.4, "optB88-vdW": 2.41, "RPBE": 2.26, "range": "0.23 eV, 10% of their mean size (0.09 eV without RPBE)"}, "reaction_energy_eV": {"rev-vdW-DF2": -0.26, "r²SCAN+rVV10": -0.31, "optB88-vdW": -0.24, "RPBE": -0.29, "range": "0.07 eV, 25% of their mean size (0.07 eV without RPBE)", "signs": "agree"}, "rates": {"about": "By transition-state theory, at kT/h over the highest in free energy of the top and the two sides, with no tunnelling, diffusion or count of equivalent paths. Where two fragments meet, a constant is per site, and is to be multiplied by both coverages. The adsorbate's atoms vibrate harmonically on a rigid slab, with imaginary modes and those under 50 cm⁻¹ raised to that, which understates the entropy of what is loosely bound.", "°C": [200, 300, 400], "forward": {"rev-vdW-DF2_zero_point_change_to_the_top_eV": -0.05, "rev-vdW-DF2_prefactor_over_the_top_at_300_°C_per_s": "1.9e+14", "log10_rate_constant_per_s": {"rev-vdW-DF2": [-11.9, -7.2, -3.9], "r²SCAN+rVV10": [-10.9, -6.4, -3.2], "optB88-vdW": [-11.0, -6.5, -3.3], "RPBE": [-9.4, -5.2, -2.1], "range": [2.5, 2.0, 1.8], "range_without_RPBE": [1.0, 0.8, 0.7]}}, "backward": {"rev-vdW-DF2_zero_point_change_to_the_top_eV": -0.09, "rev-vdW-DF2_prefactor_over_the_top_at_300_°C_per_s": "4.3e+14", "log10_rate_constant_per_s": {"rev-vdW-DF2": [-13.9, -8.8, -5.1], "r²SCAN+rVV10": [-13.4, -8.3, -4.8], "optB88-vdW": [-12.9, -7.9, -4.4], "RPBE": [-11.8, -7.0, -3.6], "range": [2.1, 1.8, 1.5], "range_without_RPBE": [1.0, 0.9, 0.7]}}}, "in_rev-vdW-DF2": {"apart": {"Ir(CH2CHCH2)(CO)3*": "Ir to 4 Ir; C to 1 Ir (×4)", "O*": "O to 2 Ir", "Ir(CO)3*": "Ir to 4 Ir; C to 1 Ir (×2)", "CH2CH(CH2)O*": "C to 1 Ir (×2); O to 2 Ir"}, "along_the_path": {"before": {"eV_against_the_top_on_the_structures_mesh": -2.03, "parting_Ir1–C7_Å": 2.17, "forming_C5–O16_Å": 3.32, "bonded": "Ir to 4 Ir; C to 1 Ir (×4); O to 2 Ir"}, "top": {"eV_against_the_top_on_the_structures_mesh": 0.0, "parting_Ir1–C7_Å": 5.08, "forming_C5–O16_Å": 1.53, "bonded": "Ir to 4 Ir; C to 1 Ir (×3); O to 2 Ir"}, "after": {"eV_against_the_top_on_the_structures_mesh": 0.0, "parting_Ir1–C7_Å": 5.08, "forming_C5–O16_Å": 1.53, "bonded": "Ir to 4 Ir; C to 1 Ir (×3); O to 2 Ir"}}, "at_the_top": {"bonds_to_the_slab_Å": {"Ir1–Ir(s)": [2.62, 2.71, 2.72, 2.83], "C2–Ir(s)": [2.15], "C10–Ir(s)": [2.02], "C12–Ir(s)": [2.01], "O16–Ir(s)": [2.06, 2.09]}, "own_bonds_Å": {"C2–C5": 1.52, "C5–C7": 1.45, "Ir1–C10": 2.06, "C10–O11": 1.18, "Ir1–C12": 2.07, "C12–O13": 1.18, "Ir1–C14": 1.87, "C14–O15": 1.15, "C5–O16": 1.53}, "bader_charge_e": -0.73, "bader_charges_e": {"Ir1": 0.34, "C2": -0.12, "C5": 0.35, "C7": -0.04, "C10": 0.8, "O11": -1.07, "C12": 0.78, "O13": -1.08, "C14": 0.98, "O15": -1.08, "O16": -0.85}, "work_function_eV": {"clean": 5.81, "with_it": 5.55}, "d_band_centre_of_the_bonded_atoms_when_clean_eV": -2.03, "moment_of_the_cell_μB": 0.87, "largest_move_of_a_slab_atom_Å": 0.24, "wavenumbers_cm-1": "46 50 64 67 80 84 99 105 119 134 147 173 213 219 275 342 344 395 400 402 424 425 433 459 472 498 522 541 565 699 726 879 951 1037 1088 1151 1209 1301 1389 1420 1783 1809 2014 2972 3010 3050 3052 3161", "structure_Å": "Ir1 0.00 0.00 1.92; C2 -4.07 -2.17 2.26; H3 -3.21 -2.80 2.50; H4 -5.01 -2.63 2.58; C5 -3.93 -0.73 2.73; H6 -2.87 -0.42 2.75; C7 -4.66 -0.33 3.92; H8 -5.71 -0.62 4.03; H9 -4.19 0.26 4.70; C10 1.00 -1.80 2.11; O11 1.24 -2.55 2.99; C12 -1.51 1.40 2.12; O13 -2.05 1.96 3.01; C14 0.93 0.72 3.37; O15 1.52 1.18 4.25; O16 -4.58 -0.08 1.51; Ir(s) -1.47 -1.50 0.03; Ir(s) -1.55 1.30 0.12; Ir(s) 1.28 -1.60 0.12; Ir(s) 1.29 1.28 0.03; Ir(s) -4.24 -1.65 0.18; Ir(s) -4.24 1.35 0.07"}}, "notes": ["Whatever has over nine atoms other than H is in a wider cell than the rest. Each energy is taken against its own cell's clean slab."], "run_times": ["a search for a fragment's poses with the learned potential PET-MAD (140 atoms): 1,876 s on 16 vCPUs (AMD EPYC).", "a search for a step's saddles with the learned potential PET-MAD (141 atoms): 8,904 s on 16 vCPUs (AMD EPYC).", "rev-vdW-DF2 search for a saddle and its ends in our DFT code, with the learned potential PET-MAD choosing the steps (141 atoms): 17,798 s on 16 vCPUs (AMD EPYC).", "rev-vdW-DF2 relaxation of a slab in our DFT code (125 atoms): 186 s on 16 vCPUs (Intel Xeon).", "a run of our DFT code that needed more memory (125 atoms): 365 s on 16 vCPUs (Intel Xeon).", "rev-vdW-DF2 single point on a slab in our DFT code, with a search for lower electronic states, 2 runs (125 to 141 atoms): 446 to 1,316 s each on 32 vCPUs (AMD EPYC, Intel Xeon).", "r²SCAN+rVV10 single point on a slab in our DFT code, with a search for lower electronic states (125 atoms): 524 s on 16 vCPUs (AMD EPYC).", "optB88-vdW single point on a slab in our DFT code, with a search for lower electronic states (125 atoms): 178 s on 16 vCPUs (AMD EPYC).", "RPBE single point on a slab in our DFT code, with a search for lower electronic states (125 atoms): 165 s on 16 vCPUs (AMD EPYC).", "rev-vdW-DF2 single point on a slab in our DFT code, with a search for lower electronic states (125 atoms): 92 s on 16 vCPUs (AMD EPYC).", "searches for saddles and their ends with a learned potential, and not DFT (141 atoms): 30 s on one shared H100.", "r²SCAN+rVV10 single point on a slab in our DFT code, with a search for lower electronic states (141 atoms): 521 s on 32 vCPUs (AMD EPYC).", "optB88-vdW single point on a slab in our DFT code, with a search for lower electronic states (141 atoms): 380 s on 32 vCPUs (AMD EPYC).", "RPBE single point on a slab in our DFT code, with a search for lower electronic states (141 atoms): 331 s on 32 vCPUs (AMD EPYC).", "rev-vdW-DF2 force constants of an adsorbate by finite differences in our DFT code, 3 runs (141 atoms): 4,115 to 4,879 s each on 16 vCPUs (Intel Xeon)."]}